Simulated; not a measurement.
{"formula": "CuTaPS5", "space_group": "P-1", "property": "spin–orbit splittings at the band edges", "method": {"name": "r²SCAN with spin–orbit coupling", "program": "dft", "known_error": "In our tests on 11 semiconductors with no atom heavier than tellurium, r²SCAN's split-off energies were typically 5% under the measured ones (in Carrier and Wei, arXiv:cond-mat/0403409), while its gaps are usually too narrow, and its spin splittings have had only one test against measurement (Sakano et al., arXiv:1205.3005)."}, "notes": ["The bands, and so the gap, were made self-consistent with spin–orbit coupling, with no atom moved.", "The crystal has an inversion, which with time reversal keeps every level twofold, so no band's spins are split.", "Coordinates of k are in the reciprocal axes of the conventional cell.", "The remaining notes are on the crystal's structure and ground state.", "r²SCAN+rVV10 puts Cu's and Ag's filled d levels too high, so such a compound's gap is typically 0.6 to 1.1 eV too narrow, and can close."], "values": {"r²SCAN_gap_without_the_coupling_eV": 0.45, "r²SCAN_gap_with_the_coupling_eV": 0.45, "valence_top_at": "zone-boundary point k = (0, 0.5, 0)", "conduction_bottom_at": "zone-boundary point k = (0, 0.5, 0.5)", "valence_spin_splitting_meV": 0, "valence_spin_splitting_coefficient_α_eV_Å": 0, "conduction_spin_splitting_meV": 0, "conduction_spin_splitting_coefficient_α_eV_Å": 0}, "structure": {"cell": {"a": 6.925, "b": 6.934, "c": 14.774, "alpha": 77.99, "beta": 89.87, "gamma": 76.86}, "sites": [["Cu", "2i", 0.038, 0.3345, 0.3678], ["Cu", "2i", 0.4472, 0.7364, 0.8531], ["Ta", "2i", 0.2022, 0.5003, 0.4999], ["Ta", "2i", 0.2971, 0.5014, 0.9998], ["P", "2i", 0.0627, 0.223, 0.1515], ["P", "2i", 0.4648, 0.6536, 0.6417], ["S", "2i", 0.0081, 0.4656, 0.8864], ["S", "2i", 0.0671, 0.2069, 0.5253], ["S", "2i", 0.0918, 0.0884, 0.2839], ["S", "2i", 0.1541, 0.8619, 0.9219], ["S", "2i", 0.2547, 0.5475, 0.3305], ["S", "2i", 0.2753, 0.4517, 0.6696], ["S", "2i", 0.3183, 0.1413, 0.0767], ["S", "2i", 0.4146, 0.8847, 0.7035], ["S", "2i", 0.4419, 0.7535, 0.5009], ["S", "2i", 0.4752, 0.6095, 0.111]], "relaxed_in": "r²SCAN+rVV10", "starting_structure": "a guess, made by putting other elements into another crystal's structure, and relaxing or resizing it with learned potentials"}, "ground_state": {"method": "r²SCAN+rVV10", "program": "dft", "energy_above_hull_meV_per_atom": 13, "magnetic_order": "none"}, "notes_on_the_results": {"notes": ["Without the coupling, neither edge is a threefold level that lies clear of the other bands, so no split-off energy is given."]}, "run_times": {"this_property": ["r²SCAN single point, 2 runs (32 atoms): 13 s (18 k-points) and 21 s (60 k-points) on 16 vCPUs (AMD EPYC).", "r²SCAN single point with band energies, 2 runs (32 atoms, 40 k-points): 28 s (bands at 29 k-points) and 55 s (bands at 132 k-points) on 16 vCPUs (AMD EPYC).", "r²SCAN+SOC single point with band energies (32 atoms, 32 k-points, with a search for the band edges over many further k-points): 53 s on 16 vCPUs (AMD EPYC).", "Together these used 45 vCPU-minutes."]}}